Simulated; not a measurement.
{"formula": "Ba2CoWO6", "space_group": "Fm-3m", "property": "infrared spectrum", "method": {"name": "PBEsol+U (U = 3.32 eV on Co and 6.2 eV on W), from the harmonic vibrations at Γ and the Born charges", "program": "dft", "known_error": "In our tests of r²SCAN on 200 measured infrared and Raman lines of 41 crystals, half of the frequencies were within 1.6% and nine in ten within 7%, soft ones worst, but no intensity was compared with a measurement; none of those tests was in PBEsol+U."}, "notes": ["By symmetry, the optical modes are A1g + Eg + 2T2g, seen in Raman spectra alone; 4T1u, seen in infrared spectra alone; and T1g + T2u, seen in neither.", "The magnetic order has less symmetry than the atoms, and the modes are averaged over its domains, so any splitting that it causes is left out.", "The lines are at their harmonic, transverse frequencies. Stability away from Γ wasn't calculated. Intensities are areas, averaged over directions and for a mole of the formula as it's written. A relative one has the largest as 100, and is null where symmetry forbids the line. Only the main shares of the kinetic energy are given. A line with no motion named may still stretch bonds.", "The values leave out spin–orbit coupling.", "The remaining notes are on the crystal's structure and ground state.", "In our tests on oxides, the gap in r²SCAN with a U missed measured ones by 0.5 eV on average, and was about as often too wide as too narrow.", "r²SCAN+U can choose the wrong magnetic order, or give one to a crystal that really has none."], "caution": "Some of these results are doubtful; see the notes after them.", "structure": {"cell": {"a": 8.125}, "sites": [["Ba", "8c", 0.25, 0.25, 0.25], ["Co", "4a", 0, 0, 0], ["W", "4b", 0.5, 0.5, 0.5], ["O", "24e", 0.2627, 0, 0]], "relaxed_in": "r²SCAN+U (U = 2.3 eV on Co and 3 eV on W)", "starting_structure": "a measured one from the Crystallography Open Database"}, "values": {"infrared_active_lines": 4, "strongest_line_cm-1": 299, "its_intensity_km_per_mol": 4232, "total_intensity_km_per_mol": 10695, "highest_polar_longitudinal_frequency_cm-1": 699, "lines": [{"frequency_cm-1": 113, "symmetry": "T1g", "relative_intensity": null, "raman_active": false, "kinetic_energy": "O 100%"}, {"frequency_cm-1": 115, "symmetry": "T2g", "relative_intensity": null, "raman_active": true, "kinetic_energy": "Ba 100%"}, {"frequency_cm-1": 126, "symmetry": "T1u", "relative_intensity": 17, "raman_active": false, "kinetic_energy": "Ba 55%, W 23%"}, {"frequency_cm-1": 210, "symmetry": "T1u", "relative_intensity": 40, "raman_active": false, "kinetic_energy": "Co 81%"}, {"frequency_cm-1": 255, "symmetry": "T2u", "relative_intensity": null, "raman_active": false, "kinetic_energy": "O 100%"}, {"frequency_cm-1": 299, "symmetry": "T1u", "relative_intensity": 100, "raman_active": false, "kinetic_energy": "O 60%, W 38%"}, {"frequency_cm-1": 412, "symmetry": "T2g", "relative_intensity": null, "raman_active": true, "kinetic_energy": "O 100%"}, {"frequency_cm-1": 556, "symmetry": "Eg", "relative_intensity": null, "raman_active": true, "kinetic_energy": "O 100%", "motion": "stretches W–O"}, {"frequency_cm-1": 574, "symmetry": "T1u", "relative_intensity": 95, "raman_active": false, "kinetic_energy": "O 96%", "motion": "stretches W–O"}, {"frequency_cm-1": 806, "symmetry": "A1g", "relative_intensity": null, "raman_active": true, "kinetic_energy": "O 100%", "motion": "stretches W–O"}]}, "measured": ["The measured highest Raman-active phonon that isn't an LO mode is 800 cm⁻¹, by Raman scattering (Liegeois-Duyckaerts and Tarte, Spectrochimica Acta Part A, 1974).", "A measured frequency includes anharmonicity, which a harmonic one leaves out, and a mode that the measurement doesn't see can lie higher."], "ground_state": {"method": "r²SCAN+U", "program": "dft", "energy_above_hull_meV_per_atom": 0, "magnetic_order": "antiferromagnetic"}, "notes_on_the_results": {"notes": ["Perturbation theory here doesn't take r²SCAN+U with spin, so the crystal was relaxed again in PBEsol+U, with a U of 3.32 eV on Co and 6.2 eV on W. These results are for that crystal, and the structure that is given is the one from which it began. The new cell is 2.0% smaller, and its gap on the k-mesh is 2.23 eV.", "The second strongest line, at 574 cm⁻¹, is 95% as strong as the strongest, so a small error could make them change places.", "The Born charges, as means over directions and each element's atoms, are 2.88 for Ba, 2.79 for Co, 7.36 for W and −2.65 for O. A flat surface's strongest phonon polariton, at which the permittivity is −1, lies at 675 cm⁻¹."]}, "run_times": {"this_property": ["PBEsol+U single point, 4 runs (20 atoms, spin-polarised): from 9 s (24 k-points, light settings) to 62 s (32 k-points) on 4 vCPUs (AMD EPYC), summing to 1.9 min.", "PBEsol+U search for the lowest filling of the orbitals, 2 runs (20 atoms, 15 k-points, spin-polarised, light settings): 7 to 72 s each on 4 vCPUs (AMD EPYC).", "PBEsol+U relaxation, 2 runs (20 atoms, spin-polarised): 41 s (160 k-points, 2 steps) and 64 s (32 k-points, 12 steps) on 16 vCPUs (AMD EPYC).", "PBEsol+U single point with band energies, 4 runs (20 atoms, 160 k-points, spin-polarised): from 20 s (bands at 27 k-points) to 35 s (bands at 53 k-points) on 16 vCPUs, summing to 1.9 min.", "PBEsol+U DFPT Γ-point phonons, permittivity and Born charges with their ground state (20 atoms, 64 k-points, 64-point k-mesh for the field's response in a reduced basis, spin-polarised): 39 min on 16 vCPUs (Intel Xeon).", "Together these used 12 vCPU-hours."]}}